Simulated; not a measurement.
{"formula": "AgAuCl4", "space_group": "C2/c", "property": "point defect", "of": {"defect": "interstitial H"}, "method": {"name": "r²SCAN+rVV10 supercell at one k-point, searched from several starting structures in PBEsol, corrected for its size, and set against HSE06's band edges", "program": "VASP 6.6.1, with our DFT code for the band edges and the permittivity, and pydefect 0.10.1 for the correction"}, "notes": ["Charges from +1 to −3 were calculated, in a supercell of 60 atoms whose images lie 11.8 Å apart. There, at one mean-value k-point, away from Γ, VASP relaxed 20 defect structures with PBEsol, and then, with r²SCAN+rVV10, the best at each charge that the defect held. A relaxation stops, often at its first step in the second functional, once it is predicted to gain under 4 meV more in the first or 8 meV in the second, and that gain is counted. One that runs out of steps may have up to 50 meV left. The size correction (after Kumagai and Oba) uses a static permittivity of 5.8 to 8.4 by axis.", "Only its likeliest places were calculated, so a lower one may have been missed. Only the nearest neighbours are listed, so longer bonds may be left out.", "The remaining notes are on the crystal's structure and ground state.", "r²SCAN+rVV10 puts Cu's and Ag's filled d levels too high, so such a compound's gap is typically 1 to 2 eV too narrow, and can close."], "caution": "Some of these results are doubtful; see the notes after them.", "structure": {"cell": {"a": 12.405, "b": 4.024, "c": 13.041, "beta": 117.84}, "sites": [["Ag", "4e", 0, 0.4836, 0.25], ["Au", "4a", 0, 0, 0], ["Cl", "8f", 0.1206, 0.016, 0.4087], ["Cl", "8f", 0.1404, 0.3197, 0.6502]], "relaxed_in": "r²SCAN+rVV10", "starting_structure": "a measured one from the Crystallography Open Database"}, "values": {"host_band_gap_eV": 1.77, "stable_charges": null, "transition_levels": [{"charges": "+1/0", "above_valence_band_eV": null, "below_conduction_band_eV": null}, {"charges": "0/-1", "above_valence_band_eV": null, "below_conduction_band_eV": null}], "formation_energy_with_fermi_level_at_valence_band_top_eV": {"+1": -0.09, "0": null, "-1": 2.52}, "formation_energy_with_fermi_level_in_mid_gap_eV": null, "growth_for_these_energies": {"favours_the_defect": "most", "chemical_potentials_from_elements_at_0_K_eV": {"H": -0.71}, "in_equilibrium_with": ["H₂ gas at 1000 K and 1 bar"]}, "unpaired_electrons": {"+1": 0, "0": 1, "-1": 0}}, "ground_state": {"method": "r²SCAN+rVV10", "program": "our DFT code", "energy_above_hull_meV_per_atom": 0, "magnetic_order": "none"}, "notes_on_the_results": {"notes": ["Aligned by the mean electrostatic potential, HSE06's valence-band top lies 0.74 eV below r²SCAN+rVV10's, and its conduction-band bottom 0.36 eV above r²SCAN+rVV10's, whose gap is 0.67 eV with the supercell's settings. These values leave out spin–orbit coupling, which widens the ground state's gap by 0.03 eV. Unless it is said below, a deep level stays put while those edges move, so its depth changes by that edge's shift.", "The charges' crossing (+1/−1) lies 1.31 eV above the valence-band top.", "At a charge of +1, it has 2 Cl at 1.52 to 1.58 Å. At a charge of −1, it has 1 Cl at 1.48 Å and 1 Au at 1.72 Å. At a charge of 0 the defect has the localised electron. 38% of its orbital is on one Au, with 47% in all on four Cl nearby. The Au's 4 bonds to Cl, of 2.29 to 2.35 Å, lengthen by between 0.04 and 0.17 Å. Another bond of 1.58 Å, between one Cl and one H, lengthens by 0.31 Å. Farther out, one H at 3.11 Å moves most, by 0.27 Å.", "The following capture's numbers are only for information, and aren't settled, since the energy of one of its two charges isn't. At a charge of 0 the defect can capture a hole from the valence-band top, which frees 0.86 eV. The atoms then move, by 4.2 amu^½ Å in mass-weighted distance, and give 0.34 eV to phonons, so the emission peaks at 0.52 eV. Of that relaxation, 0.10 eV is the correction for the cell's size, mostly for the ions' polarisation beyond it. The motion and its forces are only those within the cell. By the forces that set off that motion, the phonons' mean energy is 49 meV, and so the Huang–Rhys factor is 7.0. That makes the band 0.30 eV wide at half its height in the cold, and 0.35 eV at 300 K. The two states' parabolas cross 0.20 eV up, which is the classical barrier to capture without light. Any error in HSE06's gap passes into these energies.", "At a charge of 0 the electron is loosely trapped. In our tests such ones came out up to 1.1 eV deeper than in HSE06, so that charge's energy and levels aren't settled. That charge may be the lowest in mid-gap, so the energy there isn't settled.", "These numbers aren't settled, and are only for information. The charges that came out stable are +1, 0 and −1. With the Fermi level at the valence-band top, the formation energy came out at 0.77 eV at a charge of 0. A localised carrier's energy is from an orbital of the distorted cell without it, and moves with its band edge from r²SCAN to HSE06. Counted from the valence-band top, the runs put the level (+1/0) at 0.86 eV and the level (0/−1) at 1.75 eV. In mid-gap the formation energy came out at 0.77 eV.", "H₂ is taken as no richer than at 1000 K and 1 bar, and all else is at 0 K. Steam and hydrogen's other gaseous compounds are counted only as solids at 0 K, so in a crystal that hydrogen reduces easily the true formation energy is higher. With the Fermi level less than 0.09 eV above the valence-band top its energy is below zero, so it would form until it had pushed the Fermi level back."], "on_the_method": {"known_error": "This sort of defect wasn't checked systematically, but donors' levels deeper than 0.1 eV were 0.4 eV from measured ones on average, and anion vacancies' 0.6 eV; formation energies were 0.5 eV off for Schottky and Frenkel pairs, nearly all in halides, and a like calculation of neutral oxygen vacancies was 0.8 eV off."}}, "run_times": {"this_property": ["Our DFT code, r²SCAN single point, 2 runs (12 atoms): 18 s (36 k-points) and 40 s (162 k-points) on 4 vCPUs (AMD EPYC).", "Our DFT code, r²SCAN single point with band energies (12 atoms, 108 k-points, bands at 146 k-points): 13 s on 16 vCPUs (AMD EPYC).", "Our DFT code, r²SCAN single point with band energies (12 atoms, 108 k-points, bands at 5 k-points): 27 s on 4 vCPUs (AMD EPYC).", "Our DFT code, HSE06 single point with band energies (12 atoms, 64 k-points, bands at 1 k-point): 3.6 min on 16 vCPUs (Intel Xeon).", "Our DFT code, r²SCAN single point with band energies (12 atoms, 100 k-points, bands at 4 k-points): 12 s on 4 vCPUs (Intel Xeon).", "Our DFT code, r²SCAN DFPT Γ-point phonons, permittivity and Born charges with their ground state (12 atoms, 162 k-points, further k-points of its own for the field's response): 90 s on 16 vCPUs (Intel Xeon).", "pydefect, finite-size charge corrections, 27 runs: 1 to 3 s each on 4 vCPUs, summing to 62 s.", "Its runs, timed or not, include those on the perfect crystal, and any on an element, but not those behind its hull of competing phases."]}}